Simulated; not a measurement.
{"formula": "ScAg2Au", "space_group": "Pmmn", "property": "relaxed structure and formation energy", "method": {"name": "r²SCAN", "program": "our DFT code", "known_error": "On alloys and other crystals with few anions or none in our tests, it missed measured formation enthalpies by 0.05 eV per atom and volumes by 1.5% on average. Its competing phases and elements may have used any of our builds. Put on one zero, their energies agreed within 0.13 meV per atom in nine of ten, but about one magnetic run in fifty ended in another state."}, "notes": ["A learned potential took the relaxation's first steps, and DFT finished it. No distortion of lower symmetry was looked for, except any that an order of spins or orbitals brings, so the crystal may be unstable against one.", "The values with spin–orbit coupling rest on a further run, with no atom moved. All the others leave it out. In our tests on six compounds, our DFT code and VASP differed by 0.01 eV per atom on average in the coupling's effect on the formation energy.", "The hull is built from a list of measured and predicted phases of these elements, in the same method. Most of those were relaxed by a learned potential and then loosely by DFT, which in a few left the potential's cell as it was.", "In our tests the cohesive energies of 22 transition metals missed by 0.4 eV per atom on average, and a compound carries its elements' errors in proportion.", "The states at the Fermi level are averaged over about 0.1 eV.", "The formation energy is relative to hcp Sc (ferromagnetic in r²SCAN, unlike the real metal; the moments lower that metal by about 40 meV per Sc atom), fcc Ag and fcc Au.", "Our list of phases has no other structure of this formula, so none was compared."], "values": {"formation_energy_eV_per_atom": -0.418, "energy_above_hull_meV_per_atom": 44, "cohesive_energy_eV_per_atom": 3.72, "band_gap_eV": 0.0, "states_at_fermi_level_per_eV_per_atom": 0.39, "unenhanced_sommerfeld_coefficient_mJ_per_K2_per_mol_of_atoms": 0.92, "density_g_per_cm3": 10.55, "volume_Å3_per_atom": 18.0, "magnetic_order": "none", "formation_energy_with_spin_orbit_eV_per_atom": -0.431, "band_gap_with_spin_orbit_eV": 0.0, "states_at_fermi_level_with_spin_orbit_per_eV_per_atom": 0.39, "dimensions_of_bonding": 3, "is_polar": false, "nearest_neighbours_Å": {"Sc–Au": 2.83, "Ag–Ag": 2.85}, "neighbours": {"Sc": "4 Au (2 at 2.83 and 2 at 2.88 Å) and 8 Ag (2 at 2.91, 2 at 3.00 and 4 at 3.04 Å) [anticuboctahedron]", "Ag": "4 Ag (3 at 2.85 and 1 at 2.91 Å), 4 Sc (1 at 2.91, 1 at 3.00 and 2 at 3.04 Å) and 4 Au (1 at 2.93, 1 at 2.95 and 2 at 3.03 Å) [anticuboctahedron]", "Au": "4 Sc (2 at 2.83 and 2 at 2.88 Å) and 8 Ag (2 at 2.93, 2 at 2.95 and 4 at 3.03 Å) [anticuboctahedron]"}, "lowest_mixture_of_other_formulas": [{"formula": "ScAgAu", "space_group": "I4mm", "share_of_atoms": 0.75, "formation_energy_eV_per_atom": -0.616, "structure_is_from": "OQMD"}, {"formula": "Ag", "share_of_atoms": 0.25}], "energy_above_that_mixture_meV_per_atom": 44}, "structure": {"origin_choice": 2, "cell": {"a": 4.861, "b": 5.766, "c": 5.139}, "sites": [["Sc", "2a", 0.25, 0.25, 0.1352], ["Ag", "4e", 0.25, 0.5024, 0.6454], ["Au", "2b", 0.25, 0.75, 0.1479]], "relaxed_in": "r²SCAN", "before_relaxation": {"source": "a calculated one from the Open Quantum Materials Database", "space_group": "Pmmn", "origin_choice": 2, "cell": {"a": 4.885, "b": 5.841, "c": 5.134}, "sites": [["Sc", "2a", 0.25, 0.25, 0.14], ["Ag", "4e", 0.25, 0.5016, 0.6492], ["Au", "2b", 0.25, 0.75, 0.1489]]}}, "notes_on_the_results": {"notes": ["No lower state came from starting with parallel or opposed spins."]}, "run_times": {"relaxation_and_ground_state": ["The learned potential PET-MAD, first guess at the structure, which DFT may not use (8 atoms): 13 s on 4 vCPUs (AMD EPYC).", "Our DFT code, r²SCAN single point, 9 runs (8 atoms): from 9 s (240 k-points, light settings) to 28 s (240 k-points, spin-polarised, light settings) on 4 vCPUs, summing to 2.5 min.", "Our DFT code, r²SCAN single point, 4 runs (16 atoms, spin-polarised, light settings): from 11 s to 17 s (both of those: 120 k-points) on 16 vCPUs (AMD EPYC), summing to 53 s.", "Our DFT code, r²SCAN relaxation (8 atoms, 256 k-points, 5 steps): 10 s on 16 vCPUs (AMD EPYC).", "Our DFT code, r²SCAN single point with band energies (8 atoms, 300 k-points, bands at 270 k-points): 10 s on 16 vCPUs (AMD EPYC).", "Our DFT code, r²SCAN single point with density of states (8 atoms, 128 k-points, 1,024-point k-mesh for the density of states): 23 s on 4 vCPUs (Intel Xeon).", "Our DFT code, r²SCAN+SOC single point with density of states (8 atoms, 128 k-points, 1,024-point k-mesh for the density of states): 20 s on 16 vCPUs (AMD EPYC).", "Together these used 37 vCPU-minutes."]}}